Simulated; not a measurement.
{"formula": "PdPS4", "space_group": "P-1", "property": "plasma frequency and Fermi velocity", "method": {"name": "r²SCAN+rVV10", "program": "The DFT code and BoltzTraP2 26.3.1", "known_error": "In our tests on 28 metals, its plasma frequencies missed the measured ones by 13% in the median and were mostly too high, most of all in the magnets Fe and FeSn, at 1.7 and 2.6 times the measured."}, "notes": ["BoltzTraP2 interpolated the bands from 991 irreducible k-points. The sums over the Fermi surface are at 300 K, without spin–orbit coupling. The plasma frequency is Drude's, unscreened. All electrons are taken to have one mean free path λ, which isn't calculated. Correlations that make electrons heavier are left out."], "caution": "The crystal's structure or ground state is in some doubt; see the notes after the results.", "values": {"plasma_frequency_eV": 1.63, "rms_fermi_velocity_1e5_m_per_s": 2.01, "resistivity_times_mean_free_path_1e-16_ohm_m2": 42.3, "lowest_plasma_frequency_eV": 0.76, "highest_plasma_frequency_eV": 2.19, "resistivity_times_mean_free_path_along_best_axis_1e-16_ohm_m2": 26.8, "resistivity_times_mean_free_path_along_worst_axis_1e-16_ohm_m2": 126}, "structure": {"cell": {"a": 6.247, "b": 6.041, "c": 7.657, "alpha": 94.43, "beta": 85.99, "gamma": 83.63}, "sites": [["Pd", "1a", 0, 0, 0], ["Pd", "1h", 0.5, 0.5, 0.5], ["P", "2i", 0.2178, 0.6747, 0.2217], ["S", "2i", 0.0585, 0.1082, 0.7203], ["S", "2i", 0.2306, 0.378, 0.3288], ["S", "2i", 0.2472, 0.676, -0.0435], ["S", "2i", 0.4644, 0.8091, 0.3426]], "relaxed_in": "r²SCAN+rVV10", "starting_structure": "a calculated one from the Alexandria database"}, "ground_state": {"method": "r²SCAN+rVV10", "program": "dft", "energy_above_hull_meV_per_atom": 118, "magnetic_order": "none"}, "notes_on_the_results": {"notes": ["The plasma frequency is 2.19 eV at 22° from a, 1.61 at 12° from [11−1] and 0.76 at 14° from [011], with a root mean square of 1.63. On their own k-mesh, these sums have 0.60 states per eV and atom at the Fermi level.", "The resistivity times λ is 26.8 × 10⁻¹⁶ Ω m² at 18° from a, 39.2 at 17° from [11−1] and 126 at 13° from [011], with a harmonic mean of 42.3.", "The remaining notes are on the crystal's structure and ground state.", "The crystal's relaxation moved far from the starting structure."]}, "run_times": {"this_property": ["r²SCAN+rVV10 single point with band energies, 5 runs (12 atoms, 180 k-points): from 10 s (bands at 141 k-points) to 29 s (bands at 991 k-points) on 16 vCPUs (AMD EPYC), summing to 88 s.", "BoltzTraP2, band interpolation and Boltzmann transport, 3 runs (12 atoms, 4 bands): from 3 s (141 irreducible k-points) to 5 s (991 irreducible k-points) on 4 vCPUs (AMD EPYC), summing to 12 s.", "Together these used 24 vCPU-minutes."]}}